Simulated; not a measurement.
{"formula": "LaMg3Ag2", "space_group": "C2/m", "property": "relaxed structure and formation energy", "method": {"name": "r²SCAN", "program": "dft", "known_error": "On alloys and other crystals with few anions or none in our tests, it missed measured formation enthalpies by 0.05 eV per atom and volumes by 1.5% on average. Its competing phases and elements may have used any of our builds. Put on one zero, their energies agreed within 0.13 meV per atom in nine of ten, but about one magnetic run in fifty ended in another state."}, "notes": ["A learned potential took the relaxation's first steps, and DFT finished it. No distortion of lower symmetry was looked for, except any that an order of spins or orbitals brings, so the crystal may be unstable against one.", "The hull is built from a list of measured and predicted phases of these elements, in the same method. Most of those were relaxed by a learned potential and then loosely by DFT, which in a few left the potential's cell as it was.", "In our tests the cohesive energies of 22 transition metals missed by 0.4 eV per atom on average, and a compound carries its elements' errors in proportion.", "The states at the Fermi level are averaged over about 0.1 eV.", "A label such as Mg1 counts that element's sites, in the structure's order.", "The formation energy is relative to double hcp La, hcp Mg and fcc Ag."], "values": {"formation_energy_eV_per_atom": -0.173, "energy_above_hull_meV_per_atom": 58, "cohesive_energy_eV_per_atom": 2.64, "band_gap_eV": 0.0, "states_at_fermi_level_per_eV_per_atom": 0.72, "unenhanced_sommerfeld_coefficient_mJ_per_K2_per_mol_of_atoms": 1.7, "density_g_per_cm3": 4.97, "volume_Å3_per_atom": 23.81, "magnetic_order": "none", "dimensions_of_bonding": 3, "is_polar": false, "nearest_neighbours_Å": {"Ag–Ag": 2.69, "Mg–Ag": 2.7, "La–Ag": 3.32}, "neighbours": {"La": "7 Ag at 3.32 to 3.50 Å and 6 Mg at 3.58 to 3.72 Å", "Mg1": "3 Ag (1 at 2.80 and 2 at 2.81 Å), 7 Mg at 3.11 to 3.37 Å and 2 La at 3.58 and 3.72 Å", "Mg2": "4 Ag (1 at 2.70, 1 at 2.79 and 2 at 3.10 Å), 5 Mg (2 at 2.92, 1 at 2.97 and 2 at 3.13 Å) and 1 La at 3.72 Å", "Mg3": "3 Ag (1 at 2.70 and 2 at 2.80 Å), 6 Mg at 2.97 to 3.44 Å and 3 La (2 at 3.67 and 1 at 3.69 Å)", "Ag1": "6 Mg (1 at 2.79, 3 at 2.80 and 2 at 3.10 Å) and 3 La (2 at 3.32 and 1 at 3.50 Å)", "Ag2": "1 Ag at 2.69 Å, 4 Mg (2 at 2.70 and 2 at 2.81 Å) and 4 La (2 at 3.41 and 2 at 3.47 Å)"}, "lowest_mixture_of_other_formulas": [{"formula": "LaMg4Ag2", "space_group": "P4_2/mnm", "share_of_atoms": 0.583, "formation_energy_eV_per_atom": -0.213, "structure_is_from": "Alexandria"}, {"formula": "LaMg2Ag", "space_group": "Cmcm", "share_of_atoms": 0.222, "formation_energy_eV_per_atom": -0.238, "structure_is_from": "OQMD"}, {"formula": "LaMg2Ag4", "space_group": "I4/mmm", "share_of_atoms": 0.194, "formation_energy_eV_per_atom": -0.273, "structure_is_from": "OQMD"}], "energy_above_that_mixture_meV_per_atom": 57}, "structure": {"cell": {"a": 16.324, "b": 4.631, "c": 8.531, "beta": 117.61}, "sites": [["La", "4i", 0.1441, 0, 0.0601], ["Mg", "4i", 0.0464, 0, 0.3768], ["Mg", "4i", 0.3108, 0, 0.5396], ["Mg", "4i", 0.3991, 0, 0.3034], ["Ag", "4i", 0.201, 0, 0.7113], ["Ag", "4i", 0.4785, 0, 0.8276]], "relaxed_in": "r²SCAN", "before_relaxation": {"source": "a calculated one from the Alexandria database", "space_group": "C2/m", "cell": {"a": 17.016, "b": 4.567, "c": 8.504, "beta": 118.68}, "sites": [["La", "4i", 0.14, 0, 0.0612], ["Mg", "4i", 0.047, 0, 0.3834], ["Mg", "4i", 0.3113, 0, 0.5393], ["Mg", "4i", 0.393, 0, 0.2911], ["Ag", "4i", 0.2068, 0, 0.7183], ["Ag", "4i", 0.481, 0, 0.8245]]}}, "notes_on_the_results": {"notes": ["The crystal lies 58 meV per atom above another structure of this formula, one from Alexandria in space group P6/mmm. That structure has a formation energy of −0.231 eV per atom and 23.4 Å³ per atom, and is listed with 18 atoms in its primitive cell. On its own mesh of k-points, that structure's gap is zero in r²SCAN.", "No lower state came from starting with parallel or opposed spins."]}, "run_times": {"relaxation_and_ground_state": ["The learned potential PET-MAD, first guess at the structure, which DFT may not use (12 atoms): 11 s on 4 vCPUs (AMD EPYC).", "r²SCAN single point, 3 runs (12 atoms): from 17 s (120 k-points, light settings) to 24 s (45 k-points, spin-polarised) on 4 vCPUs (Intel Xeon), summing to 60 s.", "r²SCAN single point, 9 runs: from 11 s (12 atoms, 120 k-points, spin-polarised, light settings) to 69 s (24 atoms, 60 k-points, spin-polarised, light settings) on 16 vCPUs (Intel Xeon), summing to 4.8 min.", "r²SCAN relaxation, 2 runs (12 atoms, 5 steps): 15 s (135 k-points) and 35 s (324 k-points) on 16 vCPUs (Intel Xeon).", "r²SCAN single point with band energies (12 atoms, 200 k-points, bands at 214 k-points): 18 s on 16 vCPUs (Intel Xeon).", "Together these used 1.7 vCPU-hours."]}}